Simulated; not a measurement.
{"formula": "YV2Fe5Co5", "space_group": "Imm2", "property": "electric field gradients and quadrupole couplings", "method": {"name": "r²SCAN", "program": "dft", "known_error": "In our tests on 74 crystals, none a known magnet or with a U, 83 quadrupole couplings lay typically 10% from the measured ones, but small ones can be far off, and in four salts with nearly degenerate d orbitals Fe's Mössbauer splittings were mostly 1.6 to 3 times too large."}, "notes": ["The gradients are for atoms at rest. Vzz is the tensor's principal value of largest size. A coupling is the size of eQVzz/h, for the isotope's tabulated quadrupole moment Q (Stone, IAEA, INDC(NDS)-0833, 2021). A site's number counts its element's sites in the structure's order.", "The gradients are those of the magnetic state, whose order, uneven filling of the orbitals or slight distortion can give a site a gradient or an asymmetry that the structure's symmetry forbids. Where it makes a site's atoms differ, the largest is given. An NQR line leaves out the hyperfine field of that order, which would split it.", "The remaining notes are on the crystal's structure and ground state.", "r²SCAN puts the magnetic metals Cr, Fe and Co too low in energy beside many of their compounds, so one that has been made can seem unstable, most of all where that element is among its competing phases.", "r²SCAN can give a metal moments that are too large, or that the real one lacks, and can choose the wrong order."], "caution": "Some of these results are doubtful; see the notes after them.", "structure": {"cell": {"a": 4.695, "b": 8.495, "c": 8.431}, "sites": [["Y", "2a", 0, 0, 0], ["V", "2a", 0, 0, 0.3594], ["V", "2a", 0, 0, 0.6405], ["Fe", "2b", 0, 0.5, 0.2765], ["Fe", "8e", 0.2487, 0.2537, 0.746], ["Co", "2b", 0, 0.5, 0.7203], ["Co", "4d", 0, 0.2714, 0.4932], ["Co", "4d", 0, 0.363, 1.0003]], "relaxed_in": "r²SCAN", "starting_structure": "a calculated one from the Materials Project"}, "values": {"sites": {"Y": {"Vzz_1e21_V_per_m2": 1.58, "asymmetry": 0.24}, "V1": {"Vzz_1e21_V_per_m2": -3.34, "asymmetry": 0.18, "Vzz_axis": "along b", "isotope": "51V", "quadrupole_coupling_size_MHz": 4.2, "highest_NQR_line_MHz": 0.896}, "V2": {"Vzz_1e21_V_per_m2": 2.53, "asymmetry": 0.83, "Vzz_axis": "along c (towards a neighbouring V)", "isotope": "51V", "quadrupole_coupling_size_MHz": 3.18, "highest_NQR_line_MHz": 0.631}, "Fe1": {"Vzz_1e21_V_per_m2": -5.85, "asymmetry": 0.03}, "Fe2": {"Vzz_1e21_V_per_m2": -5.27, "asymmetry": 0.6}, "Co1": {"Vzz_1e21_V_per_m2": -3.69, "asymmetry": 0.06, "isotope": "59Co", "quadrupole_coupling_size_MHz": 37.5, "highest_NQR_line_MHz": 8.04}, "Co2": {"Vzz_1e21_V_per_m2": -5.51, "asymmetry": 0.13, "isotope": "59Co", "quadrupole_coupling_size_MHz": 56.0, "highest_NQR_line_MHz": 12.0}, "Co3": {"Vzz_1e21_V_per_m2": -3.75, "asymmetry": 0.53, "isotope": "59Co", "quadrupole_coupling_size_MHz": 38.1, "highest_NQR_line_MHz": 7.93}}}, "ground_state": {"method": "r²SCAN", "program": "dft", "energy_above_hull_meV_per_atom": 150, "magnetic_order": "ferrimagnetic"}, "notes_on_the_results": {"notes": ["By Löwdin's projections, V1's d orbitals hold 3.98 electrons, and dxy + dx²−y² − (dxz + dyz)/2 − dz² is +0.04, with z along the axis of Vzz; V2's d orbitals hold 3.97 electrons, and dxy + dx²−y² − (dxz + dyz)/2 − dz² is −0.14, with z along the axis of Vzz. These counts move charge from anions to cations, so they compare only between sites with like neighbours, and to about 0.03 electron. A positive imbalance makes Vzz more positive, but uneven p orbitals, which aren't counted, often outweigh it.", "At Y, Fe1, Fe2, Co1, Co2 and Co3, a coarser mesh of k-points may change the gradient by up to a quarter, or by 0.04 × 10²¹ V/m² where it is small.", "Where the asymmetry is near 1, Vzz's sign and axis say little."]}, "run_times": {"this_property": ["r²SCAN single point with electric field gradients, 2 runs (13 atoms, spin-polarised): 2.8 min (540 k-points) and 6.0 min (1,215 k-points) on 16 vCPUs (Intel Xeon).", "r²SCAN single point (13 atoms, 540 k-points, spin-polarised): 3.0 min on 16 vCPUs (Intel Xeon).", "Together these used 3.1 vCPU-hours."]}}